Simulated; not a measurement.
{"series": "Ions by the loss of PF3 from RuHₙ(PF3)4, in the gas", "what_changes": "the number of H ligands, n", "about": "These values are gathered from the members' own records, and the series may have further members that aren't given here. A pair of members is compared in the methods that have both. The methods disagree on it if two put it in opposite orders, each by more than any stated margin, and it's otherwise too close to tell if one is within that margin. Signs are counted likewise. A percentage is null where the mean size is within the margin. Agreement between methods doesn't show that they're right.", "quantities": [{"quantity": "the threshold at 0 K of dissociative attachment, with the electron on what is lost, in eV", "methods_and_checks": ["A threshold is the least energy that an electron has to bring for the parts at rest, with no barrier or resonance calculated, and a negative one means that the step gives out energy. Single points in PySCF, in a triple-zeta basis with diffuse functions (quadruple zeta for CCSD(T)), on ωB97X-D3(BJ) structures, with a shared spin–orbit shift and, unless the value is vertical, zero-point energy. A member may never have been made. Each ion has the lowest form that any start reached. Other isomers weren't searched for, and may lie lower. Thresholds of attachment aren't checked against measurements."], "members": [{"member": "e⁻ + Ru(PF3)4 → Ru(PF3)3 + PF3⁻", "note": "The triplet of Ru(PF3)3 lies too close to its singlet to be sure of its spin.", "ωB97M-V": 2.16, "PBE0-D3(BJ)": 2.13, "r²SCAN-D4": 2.1, "B2GP-PLYP-D3(BJ)": 2.36}, {"member": "e⁻ + RuH(PF3)4 → RuH(PF3)3 + PF3⁻", "ωB97M-V": 2.1, "PBE0-D3(BJ)": 2.1, "r²SCAN-D4": 2.07, "B2GP-PLYP-D3(BJ)": 2.36}, {"member": "e⁻ + RuH2(PF3)4 → RuH2(PF3)3 + PF3⁻", "ωB97M-V": 2.25, "PBE0-D3(BJ)": 2.17, "r²SCAN-D4": 2.16, "B2GP-PLYP-D3(BJ)": 2.41}], "agreement": {"margin": 0.05, "all methods": {"on_each_member's_sign": {"agree": 3, "disagree": 0}, "on_each_pair's_order": {"agree": 0, "disagree": 0, "too_close_to_tell": 3}}, "PBE0-D3(BJ) against ωB97M-V": {"on_each_member's_sign": {"agree": 3, "disagree": 0}, "on_each_pair's_order": {"agree": 1, "disagree": 0, "too_close_to_tell": 2}, "mean_difference": -0.0367, "mean_absolute_difference_as_percent_of_the_mean_size": 1.7, "mean_absolute_difference_in_changes_between_members_as_percent_of_their_mean_size": 53.3}, "r²SCAN-D4 against ωB97M-V": {"on_each_member's_sign": {"agree": 3, "disagree": 0}, "on_each_pair's_order": {"agree": 2, "disagree": 0, "too_close_to_tell": 1}, "mean_difference": -0.06, "mean_absolute_difference_as_percent_of_the_mean_size": 2.8, "mean_absolute_difference_in_changes_between_members_as_percent_of_their_mean_size": 40.0}, "B2GP-PLYP-D3(BJ) against ωB97M-V": {"on_each_member's_sign": {"agree": 3, "disagree": 0}, "on_each_pair's_order": {"agree": 0, "disagree": 0, "too_close_to_tell": 3}, "mean_difference": 0.207, "mean_absolute_difference_as_percent_of_the_mean_size": 9.5, "mean_absolute_difference_in_changes_between_members_as_percent_of_their_mean_size": 66.7}}}, {"quantity": "the threshold at 0 K of dissociative ionisation, in eV", "methods_and_checks": ["A threshold is the least energy that an electron has to bring for the parts at rest, with no barrier or resonance calculated, and a negative one means that the step gives out energy. Single points in PySCF, in a triple-zeta basis with diffuse functions (quadruple zeta for CCSD(T)), on ωB97X-D3(BJ) structures, with a shared spin–orbit shift and, unless the value is vertical, zero-point energy. A member may never have been made. Each ion has the lowest form that any start reached. Other isomers weren't searched for, and may lie lower. The check that follows covers only the members that are marked as within it. On 16 measured thresholds of dissociative ionisation (of halomethanes, three hydrides and three carbonyls), ωB97M-V is off by a mean of 0.25 eV (2.1%), which passes the limit of 3% that was set beforehand, as do its trends."], "members": [{"member": "e⁻ + Ru(PF3)4 → Ru(PF3)3⁺ + PF3 + 2 e⁻", "ωB97M-V": 9.04, "PBE0-D3(BJ)": 9.23, "r²SCAN-D4": 9.31, "B2GP-PLYP-D3(BJ)": 9.68}, {"member": "e⁻ + RuH(PF3)4 → RuH(PF3)3⁺ + PF3 + 2 e⁻", "ωB97M-V": 8.95, "PBE0-D3(BJ)": 9.13, "r²SCAN-D4": 9.14, "B2GP-PLYP-D3(BJ)": 9.29}, {"member": "e⁻ + RuH2(PF3)4 → RuH2(PF3)3⁺ (rearranged) + PF3 + 2 e⁻", "note": "RuH2(PF3)3⁺ has 1 new H–H contact at a bonding distance (0.82 Å). So this value isn't comparable with an intact ion's.", "ωB97M-V": 9.93, "PBE0-D3(BJ)": 9.98, "r²SCAN-D4": 10.1, "B2GP-PLYP-D3(BJ)": 10.29}], "agreement": {"margin": 0.05, "all methods": {"on_each_member's_sign": {"agree": 3, "disagree": 0}, "on_each_pair's_order": {"agree": 3, "disagree": 0}}, "PBE0-D3(BJ) against ωB97M-V": {"on_each_member's_sign": {"agree": 3, "disagree": 0}, "on_each_pair's_order": {"agree": 3, "disagree": 0}, "mean_difference": 0.14, "mean_absolute_difference_as_percent_of_the_mean_size": 1.5, "mean_absolute_difference_in_changes_between_members_as_percent_of_their_mean_size": 14.3}, "r²SCAN-D4 against ωB97M-V": {"on_each_member's_sign": {"agree": 3, "disagree": 0}, "on_each_pair's_order": {"agree": 3, "disagree": 0}, "mean_difference": 0.21, "mean_absolute_difference_as_percent_of_the_mean_size": 2.3, "mean_absolute_difference_in_changes_between_members_as_percent_of_their_mean_size": 10.2}, "B2GP-PLYP-D3(BJ) against ωB97M-V": {"on_each_member's_sign": {"agree": 3, "disagree": 0}, "on_each_pair's_order": {"agree": 3, "disagree": 0}, "mean_difference": 0.447, "mean_absolute_difference_as_percent_of_the_mean_size": 4.8, "mean_absolute_difference_in_changes_between_members_as_percent_of_their_mean_size": 30.6}}}, {"quantity": "the threshold at 0 K of dissociative attachment, with the electron on what remains, in eV", "methods_and_checks": ["A threshold is the least energy that an electron has to bring for the parts at rest, with no barrier or resonance calculated, and a negative one means that the step gives out energy. Single points in PySCF, in a triple-zeta basis with diffuse functions (quadruple zeta for CCSD(T)), on ωB97X-D3(BJ) structures, with a shared spin–orbit shift and, unless the value is vertical, zero-point energy. A member may never have been made. Each ion has the lowest form that any start reached. Other isomers weren't searched for, and may lie lower. Thresholds of attachment aren't checked against measurements."], "members": [{"member": "e⁻ + Ru(PF3)4 → Ru(PF3)3⁻ + PF3", "ωB97M-V": -0.74, "PBE0-D3(BJ)": -0.62, "r²SCAN-D4": -0.65, "B2GP-PLYP-D3(BJ)": -0.63}, {"member": "e⁻ + RuH(PF3)4 → RuH(PF3)3⁻ + PF3", "ωB97M-V": -1.13, "PBE0-D3(BJ)": -0.95, "r²SCAN-D4": -0.97, "B2GP-PLYP-D3(BJ)": -1.18}, {"member": "e⁻ + RuH2(PF3)4 → RuH2(PF3)3⁻ + PF3", "ωB97M-V": -0.34, "PBE0-D3(BJ)": -0.31, "r²SCAN-D4": -0.37, "B2GP-PLYP-D3(BJ)": -0.34}], "agreement": {"margin": 0.05, "all methods": {"on_each_member's_sign": {"agree": 3, "disagree": 0}, "on_each_pair's_order": {"agree": 3, "disagree": 0}}, "PBE0-D3(BJ) against ωB97M-V": {"on_each_member's_sign": {"agree": 3, "disagree": 0}, "on_each_pair's_order": {"agree": 3, "disagree": 0}, "mean_difference": 0.11, "mean_absolute_difference_as_percent_of_the_mean_size": 14.9, "mean_absolute_difference_in_changes_between_members_as_percent_of_their_mean_size": 19.0}, "r²SCAN-D4 against ωB97M-V": {"on_each_member's_sign": {"agree": 3, "disagree": 0}, "on_each_pair's_order": {"agree": 3, "disagree": 0}, "mean_difference": 0.0733, "mean_absolute_difference_as_percent_of_the_mean_size": 12.7, "mean_absolute_difference_in_changes_between_members_as_percent_of_their_mean_size": 24.1}, "B2GP-PLYP-D3(BJ) against ωB97M-V": {"on_each_member's_sign": {"agree": 3, "disagree": 0}, "on_each_pair's_order": {"agree": 3, "disagree": 0}, "mean_difference": 0.02, "mean_absolute_difference_as_percent_of_the_mean_size": 7.2, "mean_absolute_difference_in_changes_between_members_as_percent_of_their_mean_size": 20.3}}}]}